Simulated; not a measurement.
{"formula": "GaAs", "space_group": "P6_3mc", "property": "electronic permittivity and Born charges", "method": {"name": "HSE06 perturbation theory, with the ions held, on the structure from r²SCAN", "program": "dft", "known_error": "In our tests of HSE06 on 19 crystals without moments, the electronic permittivity was typically 2% from the measured one, and at worst 35% too low."}, "notes": ["The indices and the reflectance, at normal incidence, hold well below the gap and above the vibrations, and the polarisability is by Clausius and Mossotti's relation. A single permittivity is a mean over directions, and the single index and the reflectance follow from the mean electronic permittivity. The principal indices are listed lowest first, and the birefringence is their spread.", "Tensors have x along a and y in the plane of a and b, and a Born tensor is that of the atom at its site's listed position, with a row for each direction of the field.", "The structure's stability wasn't tested in HSE06."], "caution": "Some of these results are doubtful; see the notes after them.", "structure": {"cell": {"a": 3.994, "c": 6.587}, "sites": [["Ga", "2b", "1/3", "2/3", 0], ["As", "2b", "1/3", "2/3", 0.3739]], "relaxed_in": "r²SCAN", "starting_structure": "a calculated one from the Open Quantum Materials Database"}, "values": {"electronic_permittivity": 10.4, "refractive_index": 3.23, "principal_refractive_indices": [3.208, 3.208, 3.268], "birefringence": 0.059, "reflectance_below_the_gap": 0.278, "electronic_polarisability_Å3_per_formula_unit": 8.24, "electronic_permittivity_tensor": [[10.3, 0, 0], [0, 10.3, 0], [0, 0, 10.7]], "born_charges_e": [{"site": "Ga", "mean": 2.11, "tensor": [[2.04, 0, 0], [0, 2.04, 0], [0, 0, 2.23]]}, {"site": "As", "mean": -2.11, "tensor": [[-2.04, 0, 0], [0, -2.04, 0], [0, 0, -2.23]]}]}, "measured": ["Measured on GaAs (F-43m): electronic permittivity 10.88 (300 K, derived from static permittivity and phonon energies by Lyddane-Sachs-Teller relation).", "Measured on GaAs (F-43m): electronic permittivity 10.89 (listed as refractive index squared).", "Measured on GaAs (F-43m): electronic permittivity 10.92.", "Measured on GaAs (zincblende, F-43m): refractive index 3.6 (single crystal, n0).", "Measured on GaAs (F-43m): refractive index 3.37 (near infrared).", "Measured on GaAs (F-43m): refractive index 3.5 (approximate)."], "ground_state": {"method": "r²SCAN", "program": "dft", "energy_above_hull_meV_per_atom": 11, "magnetic_order": "none"}, "notes_on_the_results": {"notes": ["Where the gap without exact exchange is narrow or closed, as it is here, HSE06's electronic permittivity can be far off.", "The remaining notes are on the crystal's structure and ground state.", "The crystal lies 11 meV per atom above another structure of this formula, a measured one (COD 9008845) in space group F-43m.", "At its size, the gap in r²SCAN is typically 20 to 40% too narrow, by our tests, and can be under half the real one."]}, "run_times": {"this_property": ["HSE06 single point (4 atoms, 144 k-points): 22 s on 16 vCPUs (AMD EPYC).", "HSE06 DFPT permittivity and Born charges with their ground state (4 atoms, 144 k-points, 1,568-point k-mesh for the field's response in a reduced basis, 18-point k-mesh for the exact exchange in that response): 6.8 min on 16 vCPUs (AMD EPYC).", "Together these used 1.9 vCPU-hours."]}}